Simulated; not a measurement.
{"formula": "Ti3NbS8", "space_group": "R-3m", "property": "orbital make-up of the electronic states", "method": {"name": "r²SCAN+rVV10, with Löwdin's projections of the states", "program": "our DFT code", "known_error": "In our tests on 61 crystals, our DFT code and VASP agreed within 0.05 eV on a centre and 1 point on a share nine times in ten, but another choice of orbitals often changes a share by 10 to 60% of itself, and typically moves a centre by 0.1 eV, or by 0.3 for an early metal's d and 0.7 for a metal's p."}, "notes": ["Our DFT code projects the states on free atoms' orbitals, made orthogonal by Löwdin's method, and our own script averages over energy, so counts and shares are approximate.", "A shell's centre is the mean energy of the middle 80% of its filled states, over all its element's atoms, and its marks are the means around their 10% and 90% points. Its count includes its share of the bonds, so a formally empty shell has one too.", "Energies are from the Fermi level, and states are counted down to −17 eV. A shell may have gaps between its marks, so its centre is a mean and needn't be a level. Weight in a distant band can pull a mark far out, and the centre too.", "Densities of states are of both spins, and are converged to about 5%, except beside narrow peaks and in dips. Those at the Fermi level are averaged over about 0.1 eV, so beside a steep edge they take in its tail.", "The rest of the states lies in shells that aren't named, such as most elements' outer s, or in no orbital, as between the atoms. Most metals' empty p shells aren't projected on, so their neighbours' counts and shares take in part of that weight."], "structure": {"cell": {"a": 6.799, "c": 17.836}, "sites": [["Ti", "9d", 0.5, 0, 0.5], ["Nb", "3b", 0, 0, 0.5], ["S", "6c", 0, 0, 0.246], ["S", "18h", 0.1648, 0.8352, 0.0855]], "relaxed_in": "r²SCAN+rVV10", "starting_structure": "a calculated one from the Alexandria database"}, "values": {"filled_shells": {"Ti 3d": {"electrons_per_atom": 2.7, "centre_eV": null, "lower_mark_eV": null, "upper_mark_eV": -1.4}, "Nb 4d": {"electrons_per_atom": 3.8, "centre_eV": null, "lower_mark_eV": null, "upper_mark_eV": -1.3}, "S 3p": {"electrons_per_atom": 4.5, "centre_eV": -3.36, "lower_mark_eV": -5.1, "upper_mark_eV": -1.6}}, "states_at_the_fermi_level_per_eV_per_atom": 0.38, "mean_states_per_eV_per_atom_in_ranges_from_the_fermi_level": {"−1.5 to 0 eV": 0.21, "−0.3 to 0 eV": 0.26, "0 to 0.3 eV": 0.42, "0 to 1.5 eV": 0.69}, "shares_at_the_fermi_level_percent": {"Ti 3d": 45, "Nb 4d": 28, "S 3p": 21, "the rest": 5}, "states_at_the_fermi_level_per_eV_per_atom_of_its_element": {"Ti 3d": 0.68, "Nb 4d": 1.28, "S 3p": 0.12}}, "ground_state": {"method": "r²SCAN+rVV10", "program": "our DFT code", "energy_above_hull_meV_per_atom": 22, "magnetic_order": "none"}, "notes_on_the_results": {"notes": ["Part of Ti 3d lies far down, among the s bands, which pull its lower mark down to −8.3 eV, and can pull its centre too, which comes out at −3.50 eV, so neither is given as a value.", "Part of Nb 4d lies far down, among the s bands, which pull its lower mark down to −10.3 eV, and can pull its centre too, which comes out at −4.28 eV, so neither is given as a value.", "Within 1.5 eV of the Fermi level the density of states, per eV and atom and averaged over about 0.1 eV, is highest (1.85) at the upper end of that range. Within 1.5 eV of the Fermi level it is lowest (0.040) at −0.45 eV.", "The remaining notes are on the crystal's structure and ground state.", "The crystal's relaxation began in space group C2/m with 12 atoms in the primitive cell, and ended within 0.03 Å of the higher symmetry of space group R-3m."]}, "run_times": {"this_property": ["Our DFT code, r²SCAN+rVV10 single point with density of states (12 atoms, 7×7×7 k-mesh, 14×14×14 k-mesh for the density of states): 60 s on 16 vCPUs (AMD EPYC)."]}}